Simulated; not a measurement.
{"formula": "RbGeI3", "space_group": "Pna2_1", "property": "relaxed structure and formation energy", "method": {"name": "r²SCAN+rVV10", "program": "our DFT code"}, "notes": ["The values with spin–orbit coupling rest on a further run, with no atom moved. All the others leave it out. In our tests on six compounds, our DFT code and VASP differed by 0.01 eV per atom on average in the coupling's effect on the formation energy.", "The hull is built from a list of measured and predicted phases of these elements, in the same method. Most of those were relaxed by a learned potential and then loosely by DFT, which in a few left the potential's cell as it was.", "A label such as I1 counts that element's sites, in the structure's order.", "The formation energy is relative to bcc Rb, diamond Ge and solid I₂.", "The gap of a halide in r²SCAN+rVV10 is typically 25 to 35% too narrow, by our tests.", "With spin–orbit coupling a gap in r²SCAN+rVV10 is usually too narrow, so it needn't be nearer the real one than the gap without."], "caution": "Some of these results are doubtful; see the notes after them.", "structure": {"cell": {"a": 8.651, "b": 7.94, "c": 11.835}, "sites": [["Rb", "4a", 0.0927, 0.0416, 0], ["Ge", "4a", 0.0352, 0.5207, 0.2287], ["I", "4a", 0.0051, 0.5852, 1.0009], ["I", "4a", 0.1883, 0.8137, 0.2854], ["I", "4a", 0.1996, 0.8226, 0.7108]], "relaxed_in": "r²SCAN+rVV10", "before_relaxation": {"source": "a calculated one from the Materials Cloud three-dimensional crystals database, as copied in the data set Massive Atomic Diversity", "space_group": "Pna2_1", "cell": {"a": 8.34, "b": 8.005, "c": 11.687}, "sites": [["Rb", "4a", 0.0709, 0.0268, 0], ["Ge", "4a", 0.0195, 0.5105, 0.2344], ["I", "4a", 0.0031, 0.5671, 0.9989], ["I", "4a", 0.2006, 0.8006, 0.2805], ["I", "4a", 0.2045, 0.8025, 0.7177]]}}, "values": {"formation_energy_eV_per_atom": -0.881, "energy_above_hull_meV_per_atom": 9, "cohesive_energy_eV_per_atom": 2.73, "band_gap_eV": 1.63, "gap_is_direct": true, "least_direct_gap_eV": 1.63, "density_g_per_cm3": 4.4, "volume_Å3_per_atom": 40.65, "magnetic_order": "none", "formation_energy_with_spin_orbit_eV_per_atom": -0.868, "band_gap_with_spin_orbit_eV": 1.51, "least_direct_gap_with_spin_orbit_eV": 1.53, "dimensions_of_bonding": 3, "is_polar": true, "nearest_neighbours_Å": {"Ge–I": 2.76, "Rb–I": 3.7}, "neighbours": {"Rb": "9 I at 3.70 to 4.38 Å [1 more I at 5.18 Å]", "Ge": "6 I (3 at 2.76 to 2.79 and 3 at 3.34 to 3.41 Å)", "I1": "2 Ge at 2.76 and 3.35 Å (155° apart) and 3 Rb (1 at 3.70, 1 at 3.71 and 1 at 4.38 Å)", "I2": "2 Ge at 2.76 and 3.34 Å (135° apart) and 3 Rb (1 at 3.70, 1 at 3.83 and 1 at 3.92 Å)", "I3": "2 Ge at 2.79 and 3.41 Å and 3 Rb (1 at 3.71, 1 at 3.80 and 1 at 3.95 Å)"}, "lowest_mixture_of_other_formulas": [{"formula": "Rb4GeI6", "space_group": "R-3c", "share_of_atoms": 0.55, "formation_energy_eV_per_atom": -1.338, "structure_is_from": "Alexandria"}, {"formula": "GeI2", "space_group": "R-3m", "share_of_atoms": 0.45, "formation_energy_eV_per_atom": -0.307, "structure_is_from": "the Materials Project"}], "energy_above_that_mixture_meV_per_atom": -7}, "measured": ["Measured on RbGeI3 (Pm-3m): volume 43.07 Å³/atom (diffraction)."], "notes_on_the_results": {"notes": ["DFT reaches this structure both by itself and after a learned potential has taken the relaxation's first steps. No distortion of lower symmetry was looked for, except any that an order of spins or orbitals brings, so the crystal may be unstable against one.", "Through its 6 I, Ge shares corners with 6 Ge (Ge–I–Ge 135 to 160°). That count leaves out Rb.", "The crystal lies 9 meV per atom above another structure of this formula, one from the Materials Project in space group P2_12_12_1. That structure has a formation energy of −0.890 eV per atom and 38.2 Å³ per atom, and is listed with 20 atoms in its primitive cell. On its own mesh of k-points, that structure's gap is 2.5 eV in r²SCAN+rVV10. The Materials Project or the COD lists a sample in that space group.", "The relaxed crystal is itself among the listed phases, one built by analogy with a form of RbGeBr₃.", "No moments survive from a start with parallel spins.", "The band gap is direct, at Γ.", "Its band edges weren't searched for again with spin–orbit coupling, so its gap with that may be too wide."], "on_the_method": {"known_error": "On compounds with a large volume per atom in our tests, it missed measured formation enthalpies by 0.06 eV per atom and volumes by 1.7% on average. Its competing phases and elements may have used any of our builds. Put on one zero, their energies agreed within 0.13 meV per atom in nine of ten, but about one magnetic run in fifty ended in another state."}}, "run_times": {"relaxation_and_ground_state": ["Our DFT code, r²SCAN+rVV10 single point, 2 runs (20 atoms, 18 k-points, spin-polarised): 10 to 14 s each on 16 vCPUs (AMD EPYC).", "Our DFT code, r²SCAN+rVV10 single point (20 atoms, 8 k-points): 35 s on 4 vCPUs (Intel Xeon).", "Our DFT code, r²SCAN+rVV10 relaxation, 3 runs (20 atoms): from 7 s (8 k-points, 5 steps) to 29 s (72 k-points, 5 steps) on 16 vCPUs (AMD EPYC), summing to 53 s.", "Our DFT code, r²SCAN+rVV10 single point with band energies, 2 runs (20 atoms, 18 k-points): 15 s (bands at 7 k-points) and 31 s (bands at 47 k-points) on 16 vCPUs.", "Our DFT code, r²SCAN+rVV10 single point with band energies (20 atoms, 18 k-points, bands at 4 k-points): 58 s on 4 vCPUs (Intel Xeon).", "Our DFT code, r²SCAN+rVV10+SOC single point with band energies (20 atoms, 8 k-points, bands at 12 k-points): 39 s on 16 vCPUs (AMD EPYC).", "Together these used 49 vCPU-minutes."]}}